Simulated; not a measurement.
{"material": "amorphous Mg₀.₈Hf₀.₂O₀.₈₇N₀.₂₂ on Ge", "family": "amorphous insulators on silicon, germanium and other cubic channels", "design": {"channel": "Ge", "host": "Mg", "guest": "Hf", "share": 0.2, "nitrogen": 0.2}, "what": "one periodic stack of amorphous Mg₀.₈Hf₀.₂O₀.₈₇N₀.₂₂ and Ge(001), with two interfaces", "formula": "Hf15Mg60Ge88N20O76", "method": "A stack is periodic, with two abrupt interfaces on Ge(001), and has no native oxide, interlayer, hydrogen or fixed charge. The insulator has just enough extra anions to take the electrons of the faces' cut bonds. The insulator was melted and quenched between the faces by the learned potential PET-MAD, with every mass set to 25 u, under restraints that keep the channel whole, its back bonds free of anions, the anions apart and the film unpolarised. Then r²SCAN relaxed it for up to about eight steps at one k-point, with the channel's inner planes held, and lined up the two sides by the potentials at their atoms. The insulator's edges are medians over 6 cells of the glass alone, which PET-MAD quenched and r²SCAN relaxed. They are from PBE0 with 1/ε∞ of exact exchange, in one snapshot of PET-MAD's zero-point and 300 K vibrations. The channel's edges are HSE06's at r²SCAN's lattice, with the valence edge raised as spin–orbit coupling raises r²SCAN's. The code is our DFT code, but for the channel's lattice and spin–orbit shift and the glass's ε∞, which are VASP's.", "check_against_measurements": {"summary": "This method failed its check, against internal photoemission from one group on 12 channels and photoemission from seven groups on silicon. Between channels, a change in the insulator's conduction edge over the channel's valence edge was 0.68 eV off (root mean square), where 0.5 was allowed and predicting no change gives 0.70. A change of insulator was 0.69 eV off for electrons, against 0.64, and 0.87 for holes, against 0.92. Without silica, both were about twice as far off as predicting no change. Against internal photoemission, the conduction edges of insulators other than silica lay 0.5 eV too low on silicon, on average, and 0.5 eV too high on germanium. Barriers for holes were 0.7 eV too high on average, and Al₂O₃'s and HfO₂'s on silicon 0.9 to 2.3 eV too high. Nine of the alloy channels weren't compared, SiGe among them. The channel's gap, which the barrier for electrons subtracts, is unchecked, as are the density, the permittivity and the bonds.", "properties": {}}, "caveats": ["The potential feels no long-range field, and it sets where the ions near the interface end up, and so the interface's dipole. Melting eight pairs again in r²SCAN moved their mean barriers by up to 0.7 eV, and the standard errors leave that out.", "A stack has a gap if r²SCAN gives it over 0.3 eV at its one k-point. The others are averaged in, and the mean is unsound if they are the majority.", "By our own rule, a cell is partly crystallised if its cations' strongest Bragg peak is over half a perfect crystal's. Glassy ones have 0.15 to 0.4 of it, and some lie between.", "The hybrid's gaps of these glasses can miss those of real films by about 2 eV either way. Silica's is 9.9 eV against a measured 8.9 (Afanas'ev and Stesmans, 2000)."], "this_stack": {"electron_barrier_ev": 2.204, "hole_barrier_ev": 1.413, "r2scan_gap_at_one_k_point_ev": 0.051}, "mean_of_all_stacks": {"electron_barrier_ev": 1.945, "hole_barrier_ev": 1.674, "percent_with_a_gap": 50.0}, "partly_crystallised": false, "strongest_bragg_peak_of_the_cations": 0.198, "mean_atom_of_the_channel_faces": {"bonds_to_insulator_anions": 1.938, "bonds_to_insulator_cations": 0.375, "bonds_along_the_face": 0.0, "share_with_under_four_bonds": 0.062}, "largest_force_left_ev_angstrom": 0.224, "quench_ps": 13.8, "structure_from_learned_potential": {"lattice_angstrom": [[11.361, 0.0, 0.0], [0.0, 11.361, 0.0], [0.0, 0.0, 32.635]], "sites_fractional": [["Ge", 0.9768, 0.979, 0.4534], ["Ge", 0.3014, 0.2881, 0.4423], ["Ge", 0.0246, 0.5199, 0.4282], ["Ge", 0.2544, 0.7382, 0.43], ["Ge", 0.5334, 0.0291, 0.4454], ["Ge", 0.7383, 0.24, 0.4511], ["Ge", 0.484, 0.5067, 0.4292], ["Ge", 0.7831, 0.7597, 0.4319], ["Ge", 0.1377, 0.3636, 0.3931], ["Ge", 0.3912, 0.1332, 0.3967], ["Ge", 0.1262, 0.8938, 0.3991], ["Ge", 0.3787, 0.6309, 0.3825], ["Ge", 0.6337, 0.371, 0.3976], ["Ge", 0.8703, 0.1235, 0.4017], ["Ge", 0.6298, 0.8823, 0.3963], ["Ge", 0.8838, 0.6291, 0.3843], ["Ge", 0.997, 0.2438, 0.3524], ["Ge", 0.256, 0.0072, 0.3524], ["Ge", 0.0135, 0.7636, 0.3483], ["Ge", 0.2477, 0.4971, 0.3467], ["Ge", 0.5079, 0.2555, 0.3498], ["Ge", 0.7553, 0.0041, 0.3511], ["Ge", 0.51, 0.7608, 0.3477], ["Ge", 0.7489, 0.496, 0.3492], ["Ge", 0.125, 0.125, 0.3046], ["Ge", 0.375, 0.375, 0.3046], ["Ge", 0.125, 0.625, 0.3046], ["Ge", 0.375, 0.875, 0.3046], ["Ge", 0.625, 0.125, 0.3046], ["Ge", 0.875, 0.375, 0.3046], ["Ge", 0.625, 0.625, 0.3046], ["Ge", 0.875, 0.875, 0.3046], ["Ge", 0.0, 0.0, 0.2611], ["Ge", 0.25, 0.25, 0.2611], ["Ge", 0.0, 0.5, 0.2611], ["Ge", 0.25, 0.75, 0.2611], ["Ge", 0.5, 0.0, 0.2611], ["Ge", 0.75, 0.25, 0.2611], ["Ge", 0.5, 0.5, 0.2611], ["Ge", 0.75, 0.75, 0.2611], ["Ge", 0.125, 0.375, 0.2176], ["Ge", 0.375, 0.125, 0.2176], ["Ge", 0.125, 0.875, 0.2176], ["Ge", 0.375, 0.625, 0.2176], ["Ge", 0.625, 0.375, 0.2176], ["Ge", 0.875, 0.125, 0.2176], ["Ge", 0.625, 0.875, 0.2176], ["Ge", 0.875, 0.625, 0.2176], ["Ge", 0.0, 0.25, 0.1741], ["Ge", 0.25, 0.0, 0.1741], ["Ge", 0.0, 0.75, 0.1741], ["Ge", 0.25, 0.5, 0.1741], ["Ge", 0.5, 0.25, 0.1741], ["Ge", 0.75, 0.0, 0.1741], ["Ge", 0.5, 0.75, 0.1741], ["Ge", 0.75, 0.5, 0.1741], ["Ge", 0.125, 0.125, 0.1305], ["Ge", 0.375, 0.375, 0.1305], ["Ge", 0.125, 0.625, 0.1305], ["Ge", 0.375, 0.875, 0.1305], ["Ge", 0.625, 0.125, 0.1305], ["Ge", 0.875, 0.375, 0.1305], ["Ge", 0.625, 0.625, 0.1305], ["Ge", 0.875, 0.875, 0.1305], ["Ge", 0.002, 0.9986, 0.088], ["Ge", 0.25, 0.2481, 0.0864], ["Ge", 0.9963, 0.5055, 0.0875], ["Ge", 0.2448, 0.7526, 0.0852], ["Ge", 0.5031, 0.002, 0.0882], ["Ge", 0.7435, 0.2513, 0.0855], ["Ge", 0.5028, 0.4976, 0.0888], ["Ge", 0.747, 0.7488, 0.0848], ["Ge", 0.1161, 0.3762, 0.0466], ["Ge", 0.3869, 0.1283, 0.0437], ["Ge", 0.1236, 0.8871, 0.0404], ["Ge", 0.3801, 0.6238, 0.0467], ["Ge", 0.6376, 0.4004, 0.0419], ["Ge", 0.8649, 0.1072, 0.0462], ["Ge", 0.6325, 0.8896, 0.0436], ["Ge", 0.8781, 0.6263, 0.0393], ["Ge", 0.9798, 0.2487, 0.0077], ["Ge", 0.2842, 0.9896, 0.9983], ["Ge", 0.9743, 0.7828, 0.9956], ["Ge", 0.2572, 0.4895, 0.0057], ["Ge", 0.4851, 0.2873, 0.0022], ["Ge", 0.7585, 0.9962, 0.9914], ["Ge", 0.4822, 0.7776, 0.0066], ["Ge", 0.8289, 0.4802, 0.9845], ["Mg", 0.0682, 0.577, 0.9192], ["Mg", 0.4992, 0.7615, 0.4939], ["O", 0.3581, 0.9556, 0.8755], ["Mg", 0.9295, 0.8159, 0.7036], ["O", 0.56, 0.9291, 0.5648], ["O", 0.5364, 0.7972, 0.7295], ["Mg", 0.4405, 0.8629, 0.9185], ["Mg", 0.1112, 0.1773, 0.5152], ["N", 0.9588, 0.562, 0.7772], ["O", 0.1617, 0.5348, 0.8685], ["Mg", 0.4467, 0.5296, 0.5157], ["Mg", 0.8864, 0.1127, 0.5421], ["Mg", 0.9709, 0.1784, 0.9092], ["O", 0.5667, 0.0483, 0.7212], ["O", 0.4167, 0.6879, 0.8303], ["O", 0.5265, 0.9737, 0.8048], ["N", 0.4363, 0.1504, 0.5678], ["Hf", 0.0972, 0.4347, 0.7525], ["O", 0.0816, 0.7706, 0.5212], ["O", 0.2841, 0.7663, 0.7228], ["Hf", 0.2148, 0.1595, 0.7754], ["Hf", 0.5891, 0.5609, 0.8392], ["Mg", 0.0498, 0.915, 0.5527], ["Hf", 0.2, 0.3407, 0.8537], ["Mg", 0.6933, 0.7655, 0.7574], ["O", 0.8686, 0.8864, 0.8733], ["O", 0.7618, 0.2475, 0.6798], ["Mg", 0.7438, 0.0799, 0.6897], ["Mg", 0.707, 0.6045, 0.5251], ["O", 0.257, 0.074, 0.9541], ["Hf", 0.7041, 0.2655, 0.8377], ["O", 0.8963, 0.9769, 0.5847], ["O", 0.5238, 0.235, 0.8562], ["O", 0.7294, 0.1635, 0.5628], ["Hf", 0.4289, 0.722, 0.6916], ["Mg", 0.7973, 0.3074, 0.7381], ["O", 0.9503, 0.3874, 0.7183], ["O", 0.2386, 0.9376, 0.5613], ["Mg", 0.5944, 0.58, 0.9343], ["O", 0.0618, 0.7566, 0.9481], ["Mg", 0.1908, 0.6233, 0.7076], ["N", 0.5517, 0.6495, 0.551], ["Hf", 0.6795, 0.0529, 0.7764], ["O", 0.204, 0.564, 0.9625], ["O", 0.3286, 0.7514, 0.4782], ["Mg", 0.7115, 0.9765, 0.5966], ["N", 0.132, 0.3122, 0.7944], ["O", 0.1758, 0.004, 0.6391], ["Mg", 0.8729, 0.7876, 0.5983], ["O", 0.9773, 0.2652, 0.5386], ["O", 0.8458, 0.3152, 0.8011], ["O", 0.7175, 0.6632, 0.9032], ["O", 0.2801, 0.4832, 0.5378], ["O", 0.7905, 0.1844, 0.9022], ["O", 0.0357, 0.289, 0.8716], ["Mg", 0.4552, 0.3341, 0.9004], ["O", 0.5229, 0.4809, 0.7901], ["O", 0.9321, 0.5131, 0.9457], ["N", 0.4097, 0.8539, 0.6448], ["Mg", 0.0529, 0.2897, 0.6822], ["O", 0.0379, 0.8867, 0.7406], ["O", 0.2081, 0.2448, 0.5788], ["O", 0.7474, 0.0902, 0.8309], ["Hf", 0.0763, 0.6332, 0.8216], ["Mg", 0.5247, 0.2066, 0.6224], ["O", 0.3702, 0.2307, 0.7624], ["N", 0.9048, 0.8346, 0.4586], ["O", 0.6434, 0.0765, 0.6386], ["Mg", 0.6642, 0.3797, 0.6716], ["N", 0.0009, 0.5037, 0.4837], ["O", 0.534, 0.6025, 0.4691], ["O", 0.9738, 0.2221, 0.6296], ["Mg", 0.7007, 0.8055, 0.9339], ["N", 0.3664, 0.4311, 0.458], ["N", 0.13, 0.8034, 0.824], ["Hf", 0.2496, 0.5579, 0.5942], ["O", 0.8161, 0.1329, 0.7447], ["Mg", 0.7881, 0.2239, 0.6224], ["Mg", 0.9843, 0.2325, 0.8174], ["O", 0.034, 0.0747, 0.7987], ["O", 0.4058, 0.5609, 0.7189], ["Mg", 0.8061, 0.734, 0.8555], ["Mg", 0.1869, 0.8507, 0.7633], ["O", 0.5479, 0.6401, 0.6438], ["O", 0.5388, 0.2642, 0.952], ["O", 0.5619, 0.728, 0.9628], ["N", 0.0114, 0.034, 0.5034], ["N", 0.7205, 0.4785, 0.7187], ["N", 0.2593, 0.2375, 0.4922], ["Mg", 0.2264, 0.2436, 0.9567], ["Mg", 0.716, 0.6796, 0.6574], ["O", 0.324, 0.7297, 0.905], ["O", 0.3385, 0.3562, 0.989], ["N", 0.6326, 0.1297, 0.4724], ["Mg", 0.2895, 0.8078, 0.8529], ["Hf", 0.2391, 0.8304, 0.619], ["N", 0.6736, 0.7025, 0.8163], ["O", 0.8627, 0.6827, 0.5485], ["Mg", 0.2415, 0.0496, 0.6928], ["Hf", 0.9738, 0.0462, 0.7389], ["N", 0.8577, 0.8733, 0.9705], ["Mg", 0.8502, 0.4833, 0.8165], ["Mg", 0.892, 0.3768, 0.5049], ["Mg", 0.4347, 0.0811, 0.843], ["O", 0.2893, 0.996, 0.7516], ["O", 0.8456, 0.3213, 0.9898], ["N", 0.3224, 0.7164, 0.5772], ["Mg", 0.3655, 0.5666, 0.7852], ["O", 0.5052, 0.3905, 0.544], ["Hf", 0.9521, 0.6861, 0.4966], ["Mg", 0.508, 0.9944, 0.6638], ["Mg", 0.3509, 0.4254, 0.6806], ["O", 0.3688, 0.4565, 0.6195], ["O", 0.6056, 0.8996, 0.8945], ["O", 0.6222, 0.2407, 0.7823], ["N", 0.1828, 0.4263, 0.699], ["N", 0.7163, 0.4416, 0.8558], ["Hf", 0.5278, 0.7719, 0.5957], ["O", 0.2189, 0.6628, 0.6474], ["O", 0.7019, 0.8123, 0.6169], ["O", 0.0205, 0.6603, 0.6974], ["Mg", 0.5287, 0.4984, 0.5991], ["Mg", 0.3971, 0.9876, 0.5437], ["Hf", 0.3482, 0.2934, 0.5434], ["Mg", 0.7128, 0.2757, 0.9448], ["O", 0.0569, 0.0261, 0.8936], ["Mg", 0.5569, 0.8268, 0.8372], ["Mg", 0.7437, 0.0128, 0.8823], ["O", 0.0677, 0.5035, 0.5965], ["Mg", 0.665, 0.3318, 0.5543], ["Mg", 0.8929, 0.5376, 0.5814], ["O", 0.3898, 0.1281, 0.6628], ["Mg", 0.2274, 0.063, 0.8913], ["O", 0.3439, 0.4293, 0.8334], ["O", 0.0544, 0.2199, 0.9619], ["O", 0.8628, 0.6256, 0.6311], ["Mg", 0.1974, 0.493, 0.486], ["Mg", 0.5922, 0.0906, 0.5331], ["O", 0.286, 0.2914, 0.9054], ["Mg", 0.2858, 0.113, 0.6091], ["O", 0.4796, 0.9465, 0.4892], ["Mg", 0.0149, 0.9437, 0.8384], ["Mg", 0.9982, 0.04, 0.6359], ["Mg", 0.0572, 0.3196, 0.5887], ["O", 0.0523, 0.8017, 0.6095], ["Mg", 0.8153, 0.5223, 0.9], ["Mg", 0.9761, 0.8931, 0.9195], ["O", 0.4905, 0.5108, 0.8951], ["Mg", 0.0367, 0.642, 0.6391], ["O", 0.5035, 0.3479, 0.6915], ["O", 0.7712, 0.6577, 0.4734], ["O", 0.7896, 0.7189, 0.7101], ["O", 0.1497, 0.6244, 0.4453], ["Mg", 0.2395, 0.7346, 0.9543], ["Mg", 0.4515, 0.9367, 0.7521], ["Hf", 0.8783, 0.5607, 0.721], ["O", 0.194, 0.5774, 0.7755], ["O", 0.6366, 0.3515, 0.6136], ["O", 0.7842, 0.4521, 0.5441], ["O", 0.8964, 0.9841, 0.6814], ["N", 0.1089, 0.1477, 0.7187], ["Mg", 0.4603, 0.3188, 0.8038], ["O", 0.7731, 0.9154, 0.7637], ["O", 0.7077, 0.4579, 0.9505], ["Mg", 0.2452, 0.7847, 0.5277], ["N", 0.3628, 0.8588, 0.9798], ["Mg", 0.3395, 0.5765, 0.8755], ["Mg", 0.5524, 0.4732, 0.7326], ["O", 0.2669, 0.1544, 0.8378], ["O", 0.9328, 0.6071, 0.8618], ["Mg", 0.4728, 0.1984, 0.7165]]}, "structure_after_r2scan": {"lattice_angstrom": [[11.361, 0.0, 0.0], [0.0, 11.361, 0.0], [0.0, 0.0, 32.635]], "sites_fractional": [["Ge", 0.9741, 0.9725, 0.4537], ["Ge", 0.2926, 0.287, 0.4398], ["Ge", 0.0191, 0.5176, 0.427], ["Ge", 0.2511, 0.7252, 0.4304], ["Ge", 0.5259, 0.0233, 0.4429], ["Ge", 0.732, 0.234, 0.4514], ["Ge", 0.4849, 0.5016, 0.4275], ["Ge", 0.7781, 0.7571, 0.4298], ["Ge", 0.1317, 0.3634, 0.3909], ["Ge", 0.3842, 0.1301, 0.396], ["Ge", 0.1257, 0.8856, 0.3986], ["Ge", 0.378, 0.628, 0.3811], ["Ge", 0.6346, 0.3667, 0.3954], ["Ge", 0.8699, 0.1209, 0.4], ["Ge", 0.6258, 0.8793, 0.3951], ["Ge", 0.8809, 0.6273, 0.383], ["Ge", 0.9944, 0.2417, 0.3508], ["Ge", 0.2528, 0.0039, 0.3517], ["Ge", 0.0115, 0.7612, 0.3481], ["Ge", 0.2454, 0.4955, 0.3464], ["Ge", 0.5046, 0.2528, 0.3498], ["Ge", 0.7538, 0.0024, 0.3508], ["Ge", 0.5079, 0.759, 0.3467], ["Ge", 0.7474, 0.4942, 0.3479], ["Ge", 0.125, 0.125, 0.3046], ["Ge", 0.375, 0.375, 0.3046], ["Ge", 0.125, 0.625, 0.3046], ["Ge", 0.375, 0.875, 0.3046], ["Ge", 0.625, 0.125, 0.3046], ["Ge", 0.875, 0.375, 0.3046], ["Ge", 0.625, 0.625, 0.3046], ["Ge", 0.875, 0.875, 0.3046], ["Ge", 0.0, 0.0, 0.2611], ["Ge", 0.25, 0.25, 0.2611], ["Ge", 0.0, 0.5, 0.2611], ["Ge", 0.25, 0.75, 0.2611], ["Ge", 0.5, 0.0, 0.2611], ["Ge", 0.75, 0.25, 0.2611], ["Ge", 0.5, 0.5, 0.2611], ["Ge", 0.75, 0.75, 0.2611], ["Ge", 0.125, 0.375, 0.2176], ["Ge", 0.375, 0.125, 0.2176], ["Ge", 0.125, 0.875, 0.2176], ["Ge", 0.375, 0.625, 0.2176], ["Ge", 0.625, 0.375, 0.2176], ["Ge", 0.875, 0.125, 0.2176], ["Ge", 0.625, 0.875, 0.2176], ["Ge", 0.875, 0.625, 0.2176], ["Ge", 0.0, 0.25, 0.1741], ["Ge", 0.25, 0.0, 0.1741], ["Ge", 0.0, 0.75, 0.1741], ["Ge", 0.25, 0.5, 0.1741], ["Ge", 0.5, 0.25, 0.1741], ["Ge", 0.75, 0.0, 0.1741], ["Ge", 0.5, 0.75, 0.1741], ["Ge", 0.75, 0.5, 0.1741], ["Ge", 0.125, 0.125, 0.1305], ["Ge", 0.375, 0.375, 0.1305], ["Ge", 0.125, 0.625, 0.1305], ["Ge", 0.375, 0.875, 0.1305], ["Ge", 0.625, 0.125, 0.1305], ["Ge", 0.875, 0.375, 0.1305], ["Ge", 0.625, 0.625, 0.1305], ["Ge", 0.875, 0.875, 0.1305], ["Ge", 0.0023, 0.9973, 0.0877], ["Ge", 0.249, 0.2485, 0.0863], ["Ge", 0.9953, 0.506, 0.0875], ["Ge", 0.2429, 0.7533, 0.0852], ["Ge", 0.4993, 0.0058, 0.0881], ["Ge", 0.7404, 0.2538, 0.0855], ["Ge", 0.5022, 0.4984, 0.088], ["Ge", 0.7495, 0.7473, 0.0847], ["Ge", 0.1148, 0.3761, 0.0462], ["Ge", 0.3818, 0.1286, 0.042], ["Ge", 0.1217, 0.8863, 0.0385], ["Ge", 0.3748, 0.6221, 0.0461], ["Ge", 0.6344, 0.3986, 0.0399], ["Ge", 0.8688, 0.1163, 0.0465], ["Ge", 0.6188, 0.8806, 0.0445], ["Ge", 0.8754, 0.6239, 0.0379], ["Ge", 0.9781, 0.2549, 0.0055], ["Ge", 0.2807, 0.9882, 0.9968], ["Ge", 0.9715, 0.7795, 0.9947], ["Ge", 0.2537, 0.4877, 0.0046], ["Ge", 0.4806, 0.2861, 0.9998], ["Ge", 0.7677, 0.9782, 0.9999], ["Ge", 0.4735, 0.772, 0.0047], ["Ge", 0.8135, 0.4806, 0.9834], ["Mg", 0.0589, 0.5772, 0.9213], ["Mg", 0.4938, 0.7575, 0.494], ["O", 0.3432, 0.9552, 0.8718], ["Mg", 0.9223, 0.8109, 0.6986], ["O", 0.546, 0.9207, 0.5623], ["O", 0.5244, 0.7905, 0.727], ["Mg", 0.4249, 0.8675, 0.9158], ["Mg", 0.1027, 0.1744, 0.5168], ["N", 0.9424, 0.5583, 0.7739], ["O", 0.1387, 0.5317, 0.8687], ["Mg", 0.4316, 0.5277, 0.5128], ["Mg", 0.8748, 0.1057, 0.541], ["Mg", 0.9632, 0.1664, 0.9104], ["O", 0.5547, 0.04, 0.7195], ["O", 0.3988, 0.6858, 0.8283], ["O", 0.5094, 0.9699, 0.8019], ["N", 0.4225, 0.1457, 0.5636], ["Hf", 0.0757, 0.4317, 0.7504], ["O", 0.0696, 0.7672, 0.5179], ["O", 0.2744, 0.7623, 0.722], ["Hf", 0.1917, 0.1576, 0.7729], ["Hf", 0.5695, 0.5606, 0.8381], ["Mg", 0.0388, 0.906, 0.5529], ["Hf", 0.1738, 0.3389, 0.8528], ["Mg", 0.6803, 0.7609, 0.7553], ["O", 0.8522, 0.8849, 0.8718], ["O", 0.7455, 0.2455, 0.6765], ["Mg", 0.7252, 0.0779, 0.6871], ["Mg", 0.6916, 0.597, 0.522], ["O", 0.255, 0.0716, 0.9522], ["Hf", 0.6658, 0.2789, 0.8239], ["O", 0.8818, 0.9688, 0.5828], ["O", 0.4969, 0.2385, 0.8492], ["O", 0.7172, 0.158, 0.5594], ["Hf", 0.4168, 0.7143, 0.6897], ["Mg", 0.7831, 0.3049, 0.7325], ["O", 0.9325, 0.3886, 0.7129], ["O", 0.2282, 0.9305, 0.5607], ["Mg", 0.5783, 0.5728, 0.9323], ["O", 0.0532, 0.7555, 0.9463], ["Mg", 0.1806, 0.6182, 0.7071], ["N", 0.5376, 0.6445, 0.5483], ["Hf", 0.6643, 0.0444, 0.7749], ["O", 0.1965, 0.5635, 0.9621], ["O", 0.3228, 0.742, 0.4783], ["Mg", 0.6961, 0.9673, 0.5956], ["N", 0.1064, 0.3108, 0.7931], ["O", 0.1578, 0.995, 0.6373], ["Mg", 0.8576, 0.7782, 0.5975], ["O", 0.9629, 0.259, 0.5369], ["O", 0.8218, 0.3193, 0.794], ["O", 0.6958, 0.6587, 0.899], ["O", 0.2681, 0.4821, 0.5356], ["O", 0.7905, 0.1427, 0.9168], ["O", 0.0098, 0.2821, 0.8702], ["Mg", 0.4398, 0.3292, 0.8982], ["O", 0.5051, 0.4722, 0.7896], ["O", 0.9146, 0.5233, 0.9444], ["N", 0.3971, 0.8467, 0.6433], ["Mg", 0.0324, 0.2821, 0.6797], ["O", 0.0252, 0.8839, 0.7364], ["O", 0.1896, 0.2323, 0.5748], ["O", 0.7183, 0.11, 0.8309], ["Hf", 0.0582, 0.6289, 0.8197], ["Mg", 0.5022, 0.2059, 0.6232], ["O", 0.3421, 0.2349, 0.7574], ["N", 0.8961, 0.8328, 0.457], ["O", 0.6271, 0.0734, 0.6357], ["Mg", 0.6478, 0.3788, 0.6677], ["N", 0.9892, 0.4995, 0.4819], ["O", 0.5297, 0.5983, 0.4673], ["O", 0.9556, 0.2138, 0.627], ["Mg", 0.6868, 0.7993, 0.9312], ["N", 0.3666, 0.425, 0.4533], ["N", 0.1133, 0.798, 0.8214], ["Hf", 0.2355, 0.549, 0.5929], ["O", 0.7953, 0.1269, 0.7423], ["Mg", 0.7678, 0.2172, 0.6192], ["Mg", 0.9551, 0.2308, 0.8156], ["O", 0.011, 0.072, 0.7969], ["O", 0.3874, 0.5516, 0.7166], ["Mg", 0.7876, 0.7345, 0.8521], ["Mg", 0.1715, 0.8471, 0.7609], ["O", 0.5308, 0.6297, 0.6412], ["O", 0.5315, 0.2593, 0.9491], ["O", 0.557, 0.7193, 0.9627], ["N", 0.0059, 0.0291, 0.5032], ["N", 0.7015, 0.4845, 0.7132], ["N", 0.2342, 0.2597, 0.4903], ["Mg", 0.2239, 0.2412, 0.9559], ["Mg", 0.6992, 0.6698, 0.657], ["O", 0.3093, 0.7299, 0.9032], ["O", 0.337, 0.3586, 0.985], ["N", 0.6241, 0.1245, 0.4695], ["Mg", 0.2718, 0.8064, 0.8512], ["Hf", 0.2261, 0.8213, 0.6188], ["N", 0.6546, 0.6978, 0.8134], ["O", 0.8502, 0.675, 0.5473], ["Mg", 0.2265, 0.0511, 0.6901], ["Hf", 0.9546, 0.0404, 0.7371], ["N", 0.8471, 0.8665, 0.9699], ["Mg", 0.8294, 0.4867, 0.8133], ["Mg", 0.8804, 0.3715, 0.5037], ["Mg", 0.415, 0.08, 0.8382], ["O", 0.2722, 0.9951, 0.7499], ["O", 0.844, 0.3234, 0.9865], ["N", 0.3086, 0.708, 0.5766], ["Mg", 0.3469, 0.5669, 0.7832], ["O", 0.4915, 0.3868, 0.5402], ["Hf", 0.9384, 0.6803, 0.4959], ["Mg", 0.4909, 0.9917, 0.6619], ["Mg", 0.3364, 0.4141, 0.6778], ["O", 0.3535, 0.4386, 0.6148], ["O", 0.5917, 0.898, 0.893], ["O", 0.5909, 0.2415, 0.7698], ["N", 0.1649, 0.4175, 0.6958], ["N", 0.6963, 0.4376, 0.853], ["Hf", 0.5126, 0.7635, 0.5943], ["O", 0.2074, 0.6514, 0.6463], ["O", 0.687, 0.8032, 0.6155], ["O", 0.0103, 0.654, 0.6951], ["Mg", 0.5146, 0.4917, 0.5959], ["Mg", 0.386, 0.9797, 0.5418], ["Hf", 0.3354, 0.2919, 0.5432], ["Mg", 0.708, 0.2712, 0.943], ["O", 0.0496, 0.0182, 0.8923], ["Mg", 0.5389, 0.8242, 0.835], ["Mg", 0.7296, 0.0142, 0.8807], ["O", 0.0532, 0.4942, 0.5941], ["Mg", 0.6494, 0.3251, 0.5515], ["Mg", 0.8756, 0.529, 0.5803], ["O", 0.3713, 0.1206, 0.658], ["Mg", 0.2169, 0.0654, 0.8896], ["O", 0.3131, 0.4338, 0.8307], ["O", 0.0528, 0.2193, 0.9606], ["O", 0.8483, 0.6154, 0.6305], ["Mg", 0.1805, 0.4633, 0.486], ["Mg", 0.5795, 0.0844, 0.5313], ["O", 0.2696, 0.2837, 0.9023], ["Mg", 0.2687, 0.0998, 0.6053], ["O", 0.4698, 0.9427, 0.4863], ["Mg", 0.0022, 0.9404, 0.837], ["Mg", 0.9814, 0.0345, 0.6346], ["Mg", 0.0413, 0.3115, 0.5873], ["O", 0.0377, 0.7907, 0.6078], ["Mg", 0.8, 0.5213, 0.8972], ["Mg", 0.9623, 0.89, 0.9177], ["O", 0.47, 0.506, 0.8936], ["Mg", 0.0242, 0.6315, 0.6372], ["O", 0.4896, 0.3385, 0.6876], ["O", 0.7612, 0.6569, 0.4715], ["O", 0.7791, 0.722, 0.7078], ["O", 0.151, 0.6079, 0.4433], ["Mg", 0.2318, 0.7349, 0.9538], ["Mg", 0.433, 0.9278, 0.7494], ["Hf", 0.8627, 0.5605, 0.7175], ["O", 0.1752, 0.5731, 0.7723], ["O", 0.6206, 0.3457, 0.6102], ["O", 0.7687, 0.4461, 0.5413], ["O", 0.8771, 0.9801, 0.6794], ["N", 0.0873, 0.1435, 0.7165], ["Mg", 0.4162, 0.3223, 0.8019], ["O", 0.7596, 0.9087, 0.7693], ["O", 0.6962, 0.4532, 0.9476], ["Mg", 0.2328, 0.7743, 0.527], ["N", 0.3588, 0.8573, 0.9775], ["Mg", 0.3197, 0.5744, 0.8741], ["Mg", 0.5361, 0.4651, 0.7312], ["O", 0.2481, 0.1551, 0.8344], ["O", 0.9094, 0.6059, 0.8566], ["Mg", 0.4753, 0.2003, 0.7218]]}, "definitions": "The barrier for holes is the channel's valence edge less the insulator's, and that for electrons is the insulator's conduction edge less the channel's. By our own rule, the glass's valence edge passes over one filled level for every 20 anions, which in oxides usually puts it 0.2 to 0.7 eV under the highest, and with nitrogen can put it further. Its conduction edge passes over up to as many empty levels that are spread over fewer than ten atoms.", "run_times": ["r²SCAN and HSE06 on the channel's crystal in our DFT code (8 atoms): 44 s on 16 vCPUs (Intel Xeon).", "melt, quench and vibrations of the glass with PET-MAD, 6 runs (125 atoms): 2,542 to 2,784 s each on 4 vCPUs (AMD EPYC).", "r²SCAN relaxation of the glass in our DFT code, 6 runs (125 atoms): 129 to 485 s each on 16 vCPUs (AMD EPYC).", "levels of the glass in our DFT code, once with HSE06 and twice with dielectric-dependent PBE0, 6 runs (125 atoms): 447 to 777 s each on 16 vCPUs (AMD EPYC, Intel Xeon).", "melt and quench of the insulator on the channel with PET-MAD, 10 runs (259 atoms): 1,091 to 1,619 s each on 16 vCPUs (AMD EPYC).", "r²SCAN relaxation of the stack in our DFT code, 10 runs (259 atoms): 233 to 690 s each on 16 vCPUs (AMD EPYC, Intel Xeon)."]}